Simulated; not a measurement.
{"formula": "C8H14", "space_group": "P2_1/c", "property": "Bader charges", "method": {"name": "r²SCAN+rVV10, with Bader's analysis of the density", "program": "our DFT code", "known_error": "In our tests on over 100 crystals, our DFT code's and VASP's mean charges of an element differed by 0.01 e in the median, and by about 0.3 e at most, in perchlorates, where our DFT code's match a calculation with all the electrons."}, "notes": ["Sites are numbered by element in the order of the structure's list, and are given only where an element's atoms differ by 0.05 e or more.", "A Bader charge is not an oxidation state: in a salt it's usually smaller, and in an alloy it also counts how the atoms share the space.", "Our own script averages the atoms' charges, and gives any maximum of the density on a bond between two like atoms of a non-metal or metalloid to those atoms.", "The remaining notes are on the crystal's structure and ground state.", "In a crystal of molecules, the gap in r²SCAN+rVV10 was typically 35 to 45% narrower than by G₀W₀ in our tests."], "structure": {"cell": {"a": 9.213, "b": 4.808, "c": 8.303, "beta": 100.3}, "sites": [["C", "4e", 0.0401, 0.067, 0.4375], ["C", "4e", 0.1947, 0.5533, 0.9418], ["C", "4e", 0.2743, 0.0898, 0.3238], ["C", "4e", 0.3941, 0.2456, 0.3672], ["H", "4e", 0.0256, 0.5419, 0.1855], ["H", "4e", 0.0491, 0.2082, 0.9601], ["H", "4e", 0.1849, 0.7761, 0.913], ["H", "4e", 0.2269, 0.0665, 0.1944], ["H", "4e", 0.2587, 0.536, 0.066], ["H", "4e", 0.4441, 0.2299, 0.9951], ["H", "4e", 0.4478, 0.1489, 0.7783]], "relaxed_in": "r²SCAN+rVV10", "starting_structure": "a measured one from the Crystallography Open Database"}, "values": {"mean_charges_e": {"C": -0.03, "H": 0.02}, "charges_of_unlike_sites_e": {"C1": 0.03, "C2": 0.03, "C3": -0.07, "C4": -0.1, "H1": 0.0, "H2": -0.02, "H3": 0.01, "H4": 0.03, "H5": 0.01, "H6": 0.04, "H7": 0.05}, "mean_basin_volumes_Å3": {"C": 10.6, "H": 6.9}}, "ground_state": {"method": "r²SCAN+rVV10", "program": "our DFT code", "energy_above_hull_meV_per_atom": 130, "magnetic_order": "none"}, "notes_on_the_results": {"notes": ["The remaining notes are on the crystal's structure and ground state.", "Its volume ends 9% smaller than in the measured structure from which it began. The calculation leaves out thermal and zero-point expansion."]}, "run_times": {"this_property": ["Our DFT code, r²SCAN+rVV10 single point with Bader charges (44 atoms, 100 k-points): 13 s on 16 vCPUs (AMD EPYC)."]}}